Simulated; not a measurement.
{"formula": "CoB", "space_group": "Pnma", "property": "formation and cohesive energy", "units": {"formation energy": "eV per atom", "cohesive energy": "eV per atom"}, "notes": ["The measured volume is a single paper's, mostly at room temperature, and other papers' can differ from it by 1 or 2%.", "These energies are for 0 K, without zero-point motion, and without spin–orbit coupling unless their method names it.", "The starting structure is a measured one from the Crystallography Open Database, with 8 atoms in the primitive cell.", "Each ground state has the lowest of a few collinear magnetic orders, which needn't be the real crystal's.", "A method without structure_from relaxed the crystal itself. Its time sums all of its runs on this crystal, with any search of magnetic orders. A method with structure_from starts from that ground state, whose runs its time leaves out, and so does one with relaxed_again_from, which then relaxes the crystal by its own method. Runs on elements and free atoms, which many crystals share, are mostly left out too. Machines differ, so like runs' times can differ severalfold. K-points are counted before symmetry."], "calculated": {"learned potentials": [{"method": "MACE-MPA-0 (a learned potential that was trained on PBE), at its own relaxed structure and not DFT's", "program": "UPET 0.3.1; MACE 0.3.16; ASE 3.30", "values": {"formation energy": -0.355}, "vCPU_hours": 0.44, "longest_run": "The learned potentials MACE-MPA-0, PET-MAD, PET-OMat and PET-OMATPES, relaxation in each (42 atoms): 79 s on 4 vCPUs (Intel Xeon)", "time_is_shared_with": ["PET-OMATPES", "PET-OMat"]}, {"method": "PET-OMat (a learned potential that was trained on PBE), at its own relaxed structure and not DFT's", "program": "UPET 0.3.1; MACE 0.3.16; ASE 3.30", "values": {"formation energy": -0.378}, "vCPU_hours": 0.44, "longest_run": "The learned potentials MACE-MPA-0, PET-MAD, PET-OMat and PET-OMATPES, relaxation in each (42 atoms): 79 s on 4 vCPUs (Intel Xeon)", "time_is_shared_with": ["PET-OMATPES", "MACE-MPA-0"]}, {"method": "PET-OMATPES (a learned potential that was trained on r²SCAN), at its own relaxed structure and not DFT's", "program": "UPET 0.3.1; MACE 0.3.16; ASE 3.30", "notes": ["In our tests against r²SCAN, PET-OMATPES's formation energies were typically 0.1 eV too low for each Co (with a scatter of 0.1)."], "values": {"formation energy": -0.308}, "vCPU_hours": 0.44, "longest_run": "The learned potentials MACE-MPA-0, PET-MAD, PET-OMat and PET-OMATPES, relaxation in each (42 atoms): 79 s on 4 vCPUs (Intel Xeon)", "time_is_shared_with": ["PET-OMat", "MACE-MPA-0"]}], "the local density approximation": [{"method": "LDA", "program": "our DFT code", "notes": ["Its PAW files were made for PBE, and in tests two programs' LDA formation energies typically differed by 0.01 eV per atom, and by 0.02 in oxides."], "values": {"formation energy": -0.517}, "volume_above_measured_percent": -6.7, "magnetic_order": "none", "vCPU_hours": 0.26, "longest_run": "Our DFT code, LDA single point with band energies (8 atoms, 756 k-points, bands at 550 k-points): 13 s on 4 vCPUs (AMD EPYC)"}], "GGAs": [{"method": "AM05", "program": "VASP 6.6.1", "values": {"formation energy": -0.505}, "volume_above_measured_percent": -4.7, "magnetic_order": "none"}, {"method": "BLYP", "program": "our DFT code", "values": {"formation energy": -0.241}, "volume_above_measured_percent": 2.4, "magnetic_order": "none", "vCPU_hours": 0.2, "longest_run": "Our DFT code, BLYP relaxation (8 atoms, 600 k-points, 8 steps): 15 s on 4 vCPUs (AMD EPYC)"}, {"method": "PBE", "program": "VASP 6.6.1", "values": {"formation energy": -0.396}, "volume_above_measured_percent": -1.4, "magnetic_order": "none"}, {"method": "PBE", "program": "our DFT code", "values": {"formation energy": -0.399}, "volume_above_measured_percent": -1.5, "magnetic_order": "none", "vCPU_hours": 0.24, "longest_run": "Our DFT code, PBE relaxation (8 atoms, 600 k-points, 10 steps): 16 s on 4 vCPUs (AMD EPYC)"}, {"method": "PBEsol", "program": "our DFT code", "values": {"formation energy": -0.481}, "volume_above_measured_percent": -4.3, "magnetic_order": "none", "vCPU_hours": 0.24, "longest_run": "Our DFT code, PBEsol relaxation (8 atoms, 600 k-points, 10 steps): 16 s on 4 vCPUs (AMD EPYC)"}, {"method": "PBEsol", "program": "VASP 6.6.1", "values": {"formation energy": -0.478}, "volume_above_measured_percent": -4.2, "magnetic_order": "none"}, {"method": "revPBE", "program": "our DFT code", "values": {"formation energy": -0.374}, "volume_above_measured_percent": -0.1, "magnetic_order": "none", "vCPU_hours": 0.19, "longest_run": "Our DFT code, revPBE relaxation (8 atoms, 600 k-points, 7 steps): 15 s on 4 vCPUs (AMD EPYC)"}, {"method": "RPBE", "program": "our DFT code", "values": {"formation energy": -0.363}, "volume_above_measured_percent": 0.4, "magnetic_order": "none", "vCPU_hours": 0.2, "longest_run": "Our DFT code, RPBE single point (16 atoms, 240 k-points, spin-polarised, light settings): 15 s on 4 vCPUs (AMD EPYC)"}], "GGAs with dispersion forces": [{"method": "BEEF-vdW", "program": "VASP 6.6.1", "values": {"formation energy": -0.339}, "volume_above_measured_percent": -0.7, "magnetic_order": "none"}, {"method": "optB86b-vdW", "program": "VASP 6.6.1", "values": {"formation energy": -0.403}, "volume_above_measured_percent": -2.4, "magnetic_order": "none"}, {"method": "optB88-vdW", "program": "VASP 6.6.1", "values": {"formation energy": -0.343}, "volume_above_measured_percent": -1.0, "magnetic_order": "none"}, {"method": "PBE+D3", "program": "our DFT code", "values": {"formation energy": -0.452}, "volume_above_measured_percent": -4.0, "magnetic_order": "none", "vCPU_hours": 0.24, "longest_run": "Our DFT code, PBE+D3 relaxation (8 atoms, 600 k-points, 11 steps): 15 s on 4 vCPUs (AMD EPYC)"}, {"method": "rev-vdW-DF2", "program": "VASP 6.6.1", "values": {"formation energy": -0.4}, "volume_above_measured_percent": -2.4, "magnetic_order": "none"}, {"method": "revPBE+D3", "program": "our DFT code", "values": {"formation energy": -0.482}, "volume_above_measured_percent": -5.1, "magnetic_order": "none", "vCPU_hours": 0.25, "longest_run": "Our DFT code, revPBE+D3 relaxation (8 atoms, 600 k-points, 10 steps): 17 s on 4 vCPUs (AMD EPYC)"}, {"method": "rVV10", "program": "VASP 6.6.1", "values": {"formation energy": -0.332}, "volume_above_measured_percent": -0.3, "magnetic_order": "none"}, {"method": "vdW-DF-cx", "program": "VASP 6.6.1", "values": {"formation energy": -0.439}, "volume_above_measured_percent": -3.1, "magnetic_order": "none"}, {"method": "vdW-DF2", "program": "VASP 6.6.1", "values": {"formation energy": -0.18}, "volume_above_measured_percent": 3.8, "magnetic_order": "none"}, {"method": "vdW-DF3-opt2", "program": "VASP 6.6.1", "values": {"formation energy": -0.405}, "volume_above_measured_percent": -2.7, "magnetic_order": "none"}, {"method": "BEEF-vdW, with its ensemble's spread", "program": "VASP 6.6.1", "relaxed_again_from": "r²SCAN", "uncertainty_of_the_calculation": {"formation energy": 0.11}, "values": {"formation energy": -0.339}}], "meta-GGAs": [{"method": "LAK", "program": "VASP 6.6.1", "values": {"formation energy": -0.069}, "volume_above_measured_percent": 0.9, "magnetic_order": "antiferromagnetic"}, {"method": "MS2", "program": "VASP 6.6.1", "notes": ["In our tests on magnetic metals, MS2's runs in VASP on one structure settled in states up to 0.17 eV per atom apart."], "values": {"formation energy": -0.197}, "volume_above_measured_percent": -3.1, "magnetic_order": "antiferromagnetic", "notes_on_the_results": {"notes": ["Its formation energy is from ferromagnetic fcc Co (space group Fm-3m, not its usual form) and α-rhombohedral B (space group R-3m)."]}}, {"method": "revTPSS", "program": "VASP 6.6.1", "notes": ["In our tests this functional took one or more elements, which it isn't run on, to energies that seem too low by over 0.1 eV per atom. A compound could do the same."], "values": {"formation energy": -0.458}, "volume_above_measured_percent": -4.4, "magnetic_order": "none"}, {"method": "r²SCAN", "program": "our DFT code", "values": {"formation energy": -0.287, "cohesive energy": 5.75}, "volume_above_measured_percent": -3.9, "magnetic_order": "none", "vCPU_hours": 0.35, "longest_run": "Our DFT code, r²SCAN single point (8 atoms, 504 k-points, spin-polarised, light settings): 17 s on 4 vCPUs (AMD EPYC)", "notes_on_the_results": {"notes": ["Its formation energy is from ferromagnetic fcc Co (space group Fm-3m, lower in r²SCAN than its usual form) and α-rhombohedral B (space group R-3m)."]}}, {"method": "r²SCAN", "program": "VASP 6.6.1", "values": {"formation energy": -0.285, "cohesive energy": 5.72}, "volume_above_measured_percent": -3.9, "magnetic_order": "none", "notes_on_the_results": {"notes": ["Its formation energy is from ferromagnetic fcc Co (space group Fm-3m, lower in r²SCAN than its usual form) and α-rhombohedral B (space group R-3m)."]}}, {"method": "r²SCAN", "program": "ABINIT 10.8.3", "values": {"formation energy": -0.283}, "volume_above_measured_percent": -3.5, "magnetic_order": "none", "notes_on_the_results": {"notes": ["Its formation energy is from ferromagnetic fcc Co (space group Fm-3m, lower in r²SCAN than its usual form) and α-rhombohedral B (space group R-3m)."]}}, {"method": "r²SCAN+D3", "program": "our DFT code", "values": {"formation energy": -0.316}, "volume_above_measured_percent": -5.0, "magnetic_order": "none", "vCPU_hours": 0.35, "longest_run": "Our DFT code, r²SCAN+D3 single point (8 atoms, 540 k-points, spin-polarised, light settings): 15 s on 4 vCPUs (AMD EPYC)"}, {"method": "r²SCAN+D4", "program": "our DFT code", "values": {"formation energy": -0.323}, "volume_above_measured_percent": -4.7, "magnetic_order": "none", "vCPU_hours": 0.43, "longest_run": "Our DFT code, r²SCAN+D4 single point (8 atoms, 540 k-points, spin-polarised, light settings): 18 s on 4 vCPUs (AMD EPYC)"}, {"method": "r²SCAN+rVV10", "program": "our DFT code", "values": {"formation energy": -0.302, "cohesive energy": 5.95}, "volume_above_measured_percent": -4.4, "magnetic_order": "none", "vCPU_hours": 0.39, "longest_run": "Our DFT code, r²SCAN+rVV10 single point (8 atoms, 540 k-points, spin-polarised, light settings): 18 s on 4 vCPUs (AMD EPYC)", "notes_on_the_results": {"notes": ["Its formation energy is from ferromagnetic fcc Co (space group Fm-3m, lower in r²SCAN+rVV10 than its usual form) and α-rhombohedral B (space group R-3m)."]}}, {"method": "r²SCAN-L", "program": "VASP 6.6.1", "notes": ["In our tests this functional took one or more elements, which it isn't run on, to energies that seem too low by over 0.1 eV per atom. A compound could do the same."], "values": {"formation energy": -0.318}, "volume_above_measured_percent": -2.1, "magnetic_order": "none", "notes_on_the_results": {"notes": ["Its formation energy is from ferromagnetic fcc Co (space group Fm-3m, not its usual form) and α-rhombohedral B (space group R-3m)."]}}], "hybrid functionals": [{"method": "B3LYP", "program": "our DFT code", "values": {"formation energy": 0.008}, "volume_above_measured_percent": -2.3, "magnetic_order": "none", "vCPU_hours": 1.4, "longest_run": "Our DFT code, B3LYP single point (8 atoms, 250 k-points, spin-polarised): 93 s on 16 vCPUs (AMD EPYC)"}, {"method": "HSE06", "program": "our DFT code", "values": {"formation energy": -0.031}, "volume_above_measured_percent": -5.6, "magnetic_order": "none", "vCPU_hours": 2.8, "longest_run": "Our DFT code, HSE06 single point with band energies (8 atoms, 324 k-points, bands at 9 k-points): 1.9 min on 16 vCPUs (Intel Xeon)"}, {"method": "HSE06+D3", "program": "our DFT code", "values": {"formation energy": -0.114}, "volume_above_measured_percent": -8.2, "magnetic_order": "none", "vCPU_hours": 4.0, "longest_run": "Our DFT code, HSE06+D3 relaxation (8 atoms, 250 k-points, 8 steps): 5.7 min on 16 vCPUs (AMD EPYC)"}, {"method": "HSEsol", "program": "our DFT code", "values": {"formation energy": -0.133}, "volume_above_measured_percent": -7.4, "magnetic_order": "none", "vCPU_hours": 2.2, "longest_run": "Our DFT code, HSEsol relaxation (8 atoms, 250 k-points, 8 steps): 2.4 min on 16 vCPUs (AMD EPYC)"}, {"method": "PBE0", "program": "our DFT code", "values": {"formation energy": -0.04}, "volume_above_measured_percent": -5.7, "magnetic_order": "none", "vCPU_hours": 1.3, "longest_run": "Our DFT code, PBE0 single point, with its SCF unconverged (8 atoms, 250 k-points, spin-polarised): 59 s on 16 vCPUs (AMD EPYC)"}, {"method": "r²SCAN0", "program": "our DFT code", "values": {"formation energy": 0.084}, "volume_above_measured_percent": -1.8, "magnetic_order": "ferromagnetic", "vCPU_hours": 9.8, "longest_run": "Our DFT code, r²SCAN0 relaxation (8 atoms, 250 k-points, spin-polarised, 11 steps): 18 min on 16 vCPUs (AMD EPYC)", "notes_on_the_results": {"notes": ["Its formation energy is from hcp Co (space group P6_3/mmc, antiferromagnetic in the lowest state that our search found in r²SCAN0, unlike the real metal) and α-rhombohedral B (space group R-3m)."]}}, {"method": "r²SCANh", "program": "our DFT code", "values": {"formation energy": -0.144}, "volume_above_measured_percent": -5.3, "magnetic_order": "none", "vCPU_hours": 2.9, "longest_run": "Our DFT code, r²SCANh single point (8 atoms, 250 k-points, spin-polarised): 5.5 min on 16 vCPUs (AMD EPYC)"}], "the RPA": [{"method": "RPA", "program": "VASP 6.6.1", "structure_from": "r²SCAN", "qualified_as": {"formation energy": "from ferromagnetic hcp Co"}, "uncertainty_of_the_calculation": {"formation energy": 0.04, "cohesive energy": 0.31}, "notes": ["The RPA's orbitals, r²SCAN's and not PBEsol's, were chosen here partly because they matched measured energies and volumes slightly better, in tests that may have included this crystal."], "values": {"formation energy": -0.27, "cohesive energy": 5.18}}]}, "without_a_value": [{"methods": ["SCAN in VASP"], "why": "Our set-up doesn't run it."}, {"methods": ["PBE+U in our DFT code"], "why": "Our set-up doesn't run it: PBE+U's Hubbard U and elements' energies were fitted to oxides, and don't hold in an alloy."}, {"methods": ["OFR2 in VASP"], "why": "Our set-up doesn't run it."}, {"methods": ["AFQMC on cohesion, on r²SCAN in our DFT code"], "why": "Our set-up doesn't run it: As it's set up here, AFQMC walks closed shells at one k-point, so it takes only an insulator without moments, and this crystal isn't one."}, {"methods": ["diffusion Monte Carlo on cohesion, on r²SCAN in our DFT code"], "why": "Our set-up doesn't run it: As it's set up here, diffusion Monte Carlo takes only an insulator without moments, and this crystal isn't one."}]}